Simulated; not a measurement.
{"formula": "Sr3NbN3", "space_group": "P6_3/m", "property": "relaxed structure and formation energy", "method": {"name": "r²SCAN", "program": "dft", "known_error": "On compounds other than oxides and halides in our tests, it missed measured formation enthalpies by 0.06 eV per atom and volumes by 1.6% on average. Its competing phases and elements may have used any of our builds. Put on one zero, their energies agreed within 0.13 meV per atom in nine of ten, but about one magnetic run in fifty ended in another state."}, "notes": ["A learned potential took the relaxation's first steps, and DFT finished it. No distortion of lower symmetry was looked for, except any that an order of spins or orbitals brings, so the crystal may be unstable against one.", "The hull is built from a list of measured and predicted phases of these elements, in the same method. Most of those were relaxed by a learned potential and then loosely by DFT, which in a few left the potential's cell as it was.", "In our tests the cohesive energies of 22 transition metals missed by 0.4 eV per atom on average, and a compound carries its elements' errors in proportion.", "The formation energy is relative to fcc Sr (ferromagnetic in r²SCAN, unlike the real metal; the moments lower that metal by about 8 meV per Sr atom), bcc Nb and N₂ molecules.", "Our list of phases has no other structure of this formula, so none was compared.", "The relaxed crystal is itself among the listed phases, one from the Materials Project."], "values": {"formation_energy_eV_per_atom": -1.028, "energy_above_hull_meV_per_atom": 80, "cohesive_energy_eV_per_atom": 4.77, "band_gap_eV": 1.09, "gap_is_direct": false, "least_direct_gap_eV": 1.19, "density_g_per_cm3": 4.46, "volume_Å3_per_atom": 21.16, "magnetic_order": "none", "dimensions_of_bonding": 3, "is_polar": false, "nearest_neighbours_Å": {"Nb–N": 1.94, "Sr–N": 2.58}, "neighbours": {"Sr": "5 N (4 at 2.58 to 2.75 and 1 at 3.39 Å)", "Nb": "3 N at 1.94 Å [NbN₃ trigonal plane]", "N": "1 Nb at 1.94 Å and 5 Sr (4 at 2.58 to 2.75 and 1 at 3.39 Å)"}, "shortest_distances_of_other_pairs_Å": {"Sr–Nb": 3.44, "Sr–Sr": 3.7}, "lowest_mixture_of_other_formulas": [{"formula": "Sr2NbN3", "space_group": "C2/c", "share_of_atoms": 0.857, "formation_energy_eV_per_atom": -1.292, "structure_is_from": "the Materials Project"}, {"formula": "Sr", "share_of_atoms": 0.143}], "energy_above_that_mixture_meV_per_atom": 80}, "structure": {"cell": {"a": 7.908, "c": 5.47}, "sites": [["Sr", "6h", 0.3568, 0.1133, 0.25], ["Nb", "2c", "1/3", "2/3", 0.25], ["N", "6h", 0.1317, 0.7386, 0.25]], "relaxed_in": "r²SCAN", "before_relaxation": {"source": "a calculated one from the Alexandria database", "space_group": "P6_3/m", "cell": {"a": 7.972, "c": 5.499}, "sites": [["Sr", "6h", 0.3563, 0.1177, 0.25], ["Nb", "2c", "1/3", "2/3", 0.25], ["N", "6h", 0.1356, 0.7447, 0.25]]}}, "notes_on_the_results": {"notes": ["Through its 5 N, Sr shares edges with 6 Sr and 1 Nb, and corners with 8 Sr (Sr–N–Sr 76 to 173°) and 3 Nb. Through its 3 N, Nb shares edges with 3 Sr, and corners with 9 Sr.", "No moments survive from a start with parallel spins.", "The band gap is indirect, from H to K. The least direct gap lies at a point near k = (0, 0, 0.46). Here k is in the reciprocal axes of the conventional cell.", "At its size, the gap in r²SCAN is typically 20 to 40% too narrow, by our tests, and can be under half the real one."]}, "run_times": {"relaxation_and_ground_state": ["The learned potential PET-MAD, first guess at the structure, which DFT may not use (14 atoms): 16 s on 4 vCPUs (AMD EPYC).", "r²SCAN single point, 2 runs (14 atoms): 12 s (175 k-points) and 14 s (45 k-points, spin-polarised) on 4 vCPUs (AMD EPYC).", "r²SCAN relaxation (14 atoms, 96 k-points, 7 steps): 8 s on 16 vCPUs (AMD EPYC).", "r²SCAN single point with band energies, 3 runs (14 atoms, 45 k-points): from 9 s (bands at 6 k-points) to 20 s (bands at 48 k-points) on 4 vCPUs (AMD EPYC), summing to 40 s.", "Together these used 7.6 vCPU-minutes."]}}